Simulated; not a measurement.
{"formula": "Mg2NiIr3Si4", "space_group": "P-4m2", "property": "optical response and colour of a metal", "method": {"name": "r²SCAN", "program": "dft", "known_error": "In our tests on 21 metals, its reflectance near 633 nm missed the measured one by 4 percentage points in the median, but by 19 to 28 in copper, TiN and AuAl₂, and in an earlier test by 38 in VN."}, "notes": ["The spectrum is that of independent particles, without local fields or spin–orbit coupling. The free electrons' damping isn't calculated, but taken as 0.1 eV. The transitions between bands are smeared by 0.1 eV, and their lifetimes, which would smooth peaks and dips, are left out.", "A reflectance is a flat surface's at normal incidence, and the colour is that of its mirror reflection in daylight. They and ε are means over polarisations. The film is free-standing and has that mean ε, and the sunlight is AM1.5G. The sphere is far smaller than the wavelength, and a value for a range is a mean over photon energy. The dip is the lowest clear local minimum from 390 to 750 nm, and its place is only rough.", "The lowest plasmon is taken as the first energy at which ε₁ rises through zero with an ε₂ under 2, or under 5 if that zero is sharp. The strongest peak of energy loss can lie far higher. Over 8 eV ε₁ often grazes zero, so the plasmon can be many eV wide, and another zero could have counted. Its energy hasn't been tested against measurement."], "values": {"unscreened_plasma_energy_of_free_electrons_eV": 3.96, "least_unscreened_plasma_energy_over_polarisations_eV": 2.79, "polarisation_of_plasmon_and_onset": "across c", "lowest_plasmon_eV": 19.7, "interband_onset_eV": null, "reflectance_percent": {"450 nm": 58, "550 nm": 59, "633 nm": 56, "650 nm": 57}, "permittivity_at_633_nm": {"ε1": -3.2, "ε2": 21}, "dip_in_reflectance": {"wavelength_nm": 630, "reflectance_percent": 56}, "interband_ε2": {"0.5 eV": 67, "0.75 eV": 60, "1 eV": 45, "1.25 eV": 32, "1.5 eV": 27, "2 eV": 21, "3 eV": 9.3, "5 eV": 6.9}, "plasmonic_quality_−ε1/ε2_at_633_nm": 0.15, "colour_CIELAB": {"L*": 81, "a*": -2, "b*": 0, "C*": 2}, "sunlight_absorbed_by_an_opaque_piece_percent": 37, "daylight_through_a_10_nm_film_percent": 22, "width_of_hyperbolic_range_eV": 0.0, "absorption_of_a_small_sphere_in_water_um2_per_um3": {"400 to 700 nm": 19, "700 to 1350 nm": 5.0}, "mean_interband_ε2_from_800_to_2500_nm": 45}, "structure": {"cell": {"a": 3.813, "c": 10.405}, "sites": [["Mg", "2g", 0, 0.5, 0.2417], ["Ni", "1a", 0, 0, 0], ["Ir", "1b", 0.5, 0.5, 0], ["Ir", "2g", 0, 0.5, 0.6398], ["Si", "1c", 0.5, 0.5, 0.5], ["Si", "1d", 0, 0, 0.5], ["Si", "2g", 0, 0.5, 0.8683]], "relaxed_in": "r²SCAN", "starting_structure": "a calculated one from the Alexandria database"}, "ground_state": {"method": "r²SCAN", "program": "dft", "energy_above_hull_meV_per_atom": 54, "magnetic_order": "none"}, "notes_on_the_results": {"notes": ["The free electrons' plasma energy is 3.96 eV (4.4 across c and 2.8 along c). The plasmon is given for light polarised across c, where the crystal conducts best. That polarisation's ε₁ first rises through zero at 3.70 eV, but with an ε₂ of 7.2 that is too damped to count as a plasmon. The lowest zero that is sharp, or has little loss, is the plasmon at 19.70 eV.", "For light polarised across c, the ε₂ of the transitions between bands is already over 1 at 0.3 eV, the lowest energy that is looked at, so no onset is given. A clear window, in which it stays under 1 just above the plasmon, is looked for only where the plasmon lies under 5 eV.", "At 633 nm, by axis, ε is −2.2 + 16i across c and −5.1 + 32i along c. Depending on the polarisation, it reflects 53% across c and 64% along c, a contrast of 11 points.", "The absorption of a small sphere of it in water has no strong, clear peak between 0.5 and 5 eV, but rises to 56 μm² per μm³ by 5 eV. The sphere's plasmon needs ε₁ near −3.5 and a small ε₂.", "From 4.26 eV to 5.37 eV, ε₁ is negative for one polarisation and positive for another, and that is the widest of several such stretches. But to count as hyperbolic it has to be larger in size than ε₂ in both, and no such range is 0.05 eV wide. Within that stretch it comes nearest at 4.69 eV, where ε is 1.1 + 6.1i across c and −1.3 + 7.3i along c."]}, "run_times": {"this_property": ["r²SCAN single point with independent-particle optics (10 atoms, 384 k-points, 192-point k-mesh for the optics, 123 bands, k·p interpolation between the k-points): 95 s on 4 vCPUs (AMD EPYC)."]}}